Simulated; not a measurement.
{"formula": "C6H8Cl2N2Pt", "space_group": "P2/c", "property": "spin–orbit splittings at the band edges", "method": {"name": "r²SCAN with spin–orbit coupling", "program": "dft", "known_error": "In our tests on 11 semiconductors with no atom heavier than tellurium, r²SCAN's split-off energies were typically 5% under the measured ones (in Carrier and Wei, arXiv:cond-mat/0403409), while its gaps are usually too narrow, and its spin splittings have had only one test against measurement (Sakano et al., arXiv:1205.3005)."}, "notes": ["The bands, and so the gap, were made self-consistent with spin–orbit coupling, with no atom moved.", "The crystal has an inversion, which with time reversal keeps every level twofold, so no band's spins are split.", "Coordinates of k are in the reciprocal axes of the conventional cell."], "caution": "The crystal's structure or ground state is in some doubt; see the notes after the results.", "structure": {"cell": {"a": 6.931, "b": 10.391, "c": 6.559, "beta": 115.76}, "sites": [["N", "4g", 0.2156, 0.1395, 0.3195], ["H", "4g", 0.1942, 0.415, 0.8155], ["H", "4g", 0.2841, 0.1328, 0.209], ["H", "4g", 0.3357, 0.1323, 0.4804], ["H", "4g", 0.3948, 0.3768, 0.3852], ["Pt", "2e", 0, 0.9944, 0.25], ["C", "4g", 0.1097, 0.2637, 0.2875], ["C", "4g", 0.1107, 0.4939, 0.2881], ["C", "4g", 0.2222, 0.3787, 0.3263], ["Cl", "4g", 0.2706, 0.1591, 0.8481]], "relaxed_in": "r²SCAN+rVV10", "starting_structure": "a measured one from the Crystallography Open Database"}, "values": {"r²SCAN_gap_without_the_coupling_eV": 1.76, "r²SCAN_gap_with_the_coupling_eV": 1.7, "valence_top_at": "Γ", "conduction_bottom_at": "zone-boundary point k = (0.5, 0, 0)", "valence_spin_splitting_meV": 0, "valence_spin_splitting_coefficient_α_eV_Å": 0, "conduction_spin_splitting_meV": 0, "conduction_spin_splitting_coefficient_α_eV_Å": 0}, "ground_state": {"method": "r²SCAN+rVV10", "program": "dft", "energy_above_hull_meV_per_atom": 213, "magnetic_order": "none"}, "notes_on_the_results": {"notes": ["Without the coupling, neither edge is a threefold level that lies clear of the other bands, so no split-off energy is given.", "The remaining notes are on the crystal's structure and ground state.", "In our tests on crystals of molecules, so narrow a gap in r²SCAN+rVV10 was typically 25 to 40% narrower than HSE06's."]}, "run_times": {"this_property": ["r²SCAN single point (38 atoms, 24 k-points): 23 s on 4 vCPUs (Intel Xeon).", "r²SCAN single point (38 atoms, 96 k-points): 8 s on 16 vCPUs (AMD EPYC).", "r²SCAN single point with band energies, 3 runs (38 atoms, 24 k-points): from 11 s (bands at 40 k-points) to 18 s (bands at 69 k-points) on 16 vCPUs (Intel Xeon), summing to 41 s.", "r²SCAN+SOC single point with band energies (38 atoms, 24 k-points, with a search for the band edges over many further k-points): 55 s on 16 vCPUs (Intel Xeon).", "Together these used 29 vCPU-minutes."]}}